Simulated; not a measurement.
{"formula": "Ta4CuSi", "space_group": "I422", "property": "electric field gradients and quadrupole couplings", "method": {"name": "r²SCAN", "program": "dft", "known_error": "In our tests on 74 crystals, 83 quadrupole couplings of various elements lay typically 10% from the measured ones, and within 25% four times in five, though small ones can be far off."}, "notes": ["The gradients are for atoms at rest. Vzz is the tensor's principal value of largest size. A coupling is the size of eQVzz/h, for the isotope's tabulated quadrupole moment Q (Stone, IAEA, INDC(NDS)-0833, 2021).", "Spin–orbit coupling is left out, which can move the gradients at and beside Ta. In our tests it moved some heavy elements' by next to nothing, and Bi's in Bi₂Se₃ by over half."], "caution": "Some of these results are doubtful; see the notes after them.", "structure": {"cell": {"a": 6.205, "c": 4.971}, "sites": [["Ta", "8j", 0.1586, 0.6586, 0.25], ["Cu", "2a", 0, 0, 0], ["Si", "2b", 0, 0, 0.5]], "relaxed_in": "r²SCAN", "starting_structure": "a guess, made by putting other elements into another crystal's structure, and relaxing or resizing it with learned potentials"}, "values": {"sites": {"Ta": {"Vzz_1e21_V_per_m2": -12.7, "asymmetry": 0.04, "isotope": "181Ta", "quadrupole_coupling_size_MHz": 976, "highest_NQR_line_MHz": 209}, "Cu": {"Vzz_1e21_V_per_m2": 3.09, "asymmetry": 0.0, "Vzz_axis": "along c (towards a neighbouring Si)", "isotope": "63Cu", "quadrupole_coupling_size_MHz": 16.4, "highest_NQR_line_MHz": 8.21}, "Si": {"Vzz_1e21_V_per_m2": 2.21, "asymmetry": 0.0}}}, "ground_state": {"method": "r²SCAN", "program": "dft", "energy_above_hull_meV_per_atom": 0, "magnetic_order": "none"}, "notes_on_the_results": {"notes": ["By Löwdin's projections, Cu's d orbitals hold 9.52 electrons, and dxy + dx²−y² − (dxz + dyz)/2 − dz² is −0.02, with z along the axis of Vzz. These counts move charge from anions to cations, so they compare only between sites with like neighbours, and to about 0.03 electron. A positive imbalance makes Vzz more positive, but uneven p orbitals, which aren't counted, often outweigh it.", "At Ta and Si, a coarser mesh of k-points may change the gradient by up to a quarter, or by 0.04 × 10²¹ V/m² where it is small."]}, "run_times": {"this_property": ["r²SCAN single point with electric field gradients (6 atoms, 17×17×17 k-mesh): 16 s on 16 vCPUs (AMD EPYC).", "r²SCAN single point with electric field gradients (6 atoms, 13×13×13 k-mesh): 24 s on 4 vCPUs (AMD EPYC).", "r²SCAN single point (6 atoms, 10×10×10 k-mesh): 19 s on 4 vCPUs (AMD EPYC).", "Together these used 7.1 vCPU-minutes."]}}